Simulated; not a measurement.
{"formula": "CaPd4ZnSb2", "space_group": "R-3m", "property": "relaxed structure and formation energy", "method": {"name": "r²SCAN", "program": "dft", "known_error": "On compounds other than oxides and halides in our tests, it missed measured formation enthalpies by 0.06 eV per atom and volumes by 1.6% on average. Its competing phases and elements may have used any of our builds. Put on one zero, their energies agreed within 0.13 meV per atom in nine of ten, but about one magnetic run in fifty ended in another state."}, "notes": ["A learned potential took the relaxation's first steps, and DFT finished it. No distortion of lower symmetry was looked for, except any that an order of spins or orbitals brings, so the crystal may be unstable against one.", "The values with spin–orbit coupling rest on a further run, with no atom moved. All the others leave it out.", "The hull is built from a list of measured and predicted phases of these elements, in the same method. Most of those were relaxed by a learned potential and then loosely by DFT, which in a few left the potential's cell as it was.", "In our tests the cohesive energies of 22 transition metals missed by 0.4 eV per atom on average, and a compound carries its elements' errors in proportion.", "The states at the Fermi level are averaged over about 0.1 eV.", "A label such as Pd1 counts that element's sites, in the structure's order.", "Our list of phases has no other structure of this formula, so none was compared."], "values": {"formation_energy_eV_per_atom": -0.601, "energy_above_hull_meV_per_atom": 106, "cohesive_energy_eV_per_atom": 3.73, "band_gap_eV": 0.0, "states_at_fermi_level_per_eV_per_atom": 0.43, "unenhanced_sommerfeld_coefficient_mJ_per_K2_per_mol_of_atoms": 1.01, "density_g_per_cm3": 8.39, "volume_Å3_per_atom": 19.17, "magnetic_order": "none", "formation_energy_with_spin_orbit_eV_per_atom": -0.594, "band_gap_with_spin_orbit_eV": 0.0, "states_at_fermi_level_with_spin_orbit_per_eV_per_atom": 0.43, "dimensions_of_bonding": 3, "is_polar": false, "nearest_neighbours_Å": {"Pd–Zn": 2.48, "Pd–Sb": 2.61, "Ca–Pd": 3.22}, "neighbours": {"Ca": "8 Pd (6 at 3.22 and 2 at 3.73 Å) and 6 Sb at 3.43 Å", "Pd1": "3 Zn at 2.67 Å, 4 Sb (1 at 2.81 and 3 at 2.99 Å), 6 Pd (3 at 2.91 and 3 at 3.16 Å) and 1 Ca at 3.73 Å", "Pd2": "1 Zn at 2.48 Å, 3 Sb at 2.61 Å, 3 Pd at 3.16 Å and 3 Ca at 3.22 Å", "Zn": "8 Pd (2 at 2.48 and 6 at 2.67 Å) [cube]", "Sb": "7 Pd (3 at 2.61, 1 at 2.81 and 3 at 2.99 Å), 3 Zn at 3.37 Å and 3 Ca at 3.43 Å"}, "lowest_mixture_of_other_formulas": [{"formula": "CaPd3Sb2", "space_group": "C2/m", "share_of_atoms": 0.75, "formation_energy_eV_per_atom": -0.744, "structure_is_from": "Alexandria"}, {"formula": "PdZn", "space_group": "P4/mmm", "share_of_atoms": 0.25, "formation_energy_eV_per_atom": -0.596, "structure_is_from": "the Materials Project"}], "energy_above_that_mixture_meV_per_atom": 106}, "structure": {"cell": {"a": 4.489, "c": 26.357}, "sites": [["Ca", "3a", 0, 0, 0], ["Pd", "6c", 0, 0, 0.1417], ["Pd", "6c", 0, 0, 0.4061], ["Zn", "3b", 0, 0, 0.5], ["Sb", "6c", 0, 0, 0.2482]], "relaxed_in": "r²SCAN", "before_relaxation": {"source": "a calculated one from the Alexandria database", "space_group": "R-3m", "cell": {"a": 4.572, "c": 25.389}, "sites": [["Ca", "3a", 0, 0, 0], ["Pd", "6c", 0, 0, 0.1382], ["Pd", "6c", 0, 0, 0.4006], ["Zn", "3b", 0, 0, 0.5], ["Sb", "6c", 0, 0, 0.248]]}}, "notes_on_the_results": {"notes": ["The formation energy is relative to fcc Ca, fcc Pd (ferromagnetic in r²SCAN, unlike the real metal; the moments lower that metal by about 10 meV per Pd atom), hcp Zn and rhombohedral Sb.", "No lower state came from starting with parallel spins."]}, "run_times": {"relaxation_and_ground_state": ["The learned potential PET-MAD, first guess at the structure, which DFT may not use (8 atoms): 11 s on 4 vCPUs (AMD EPYC).", "r²SCAN single point, 5 runs (8 atoms): from 8 s (64 k-points, spin-polarised) to 13 s (722 k-points) on 4 vCPUs (AMD EPYC), summing to 50 s.", "r²SCAN relaxation (8 atoms, 256 k-points, 6 steps): 17 s on 4 vCPUs (AMD EPYC).", "r²SCAN single point with band energies (8 atoms, 392 k-points, bands at 156 k-points): 6 s on 16 vCPUs (AMD EPYC).", "r²SCAN single point with density of states (8 atoms, 196 k-points, 1,568-point k-mesh for the density of states): 9 s on 16 vCPUs (AMD EPYC).", "r²SCAN+SOC single point with density of states (8 atoms, 196 k-points, 1,568-point k-mesh for the density of states): 25 s on 16 vCPUs (AMD EPYC).", "Together these used 16 vCPU-minutes."]}}